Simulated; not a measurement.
{"formula": "SrBi2Nb2O9", "space_group": "Cmc2_1", "property": "relaxed structure and ground state", "method": {"name": "r²SCAN", "program": "dft", "spin_orbit_shift_from": {"band gap": "r²SCAN+SOC", "formation energy": "r²SCAN+SOC"}, "in_general": "The crystal is relaxed with density functional theory in a plane-wave PAW code, using r²SCAN, a meta-GGA functional, with spin. DFT starts from a learned potential's guess (PET-MAD or PET-OMat) where that lies near the starting structure, and from the starting structure too where the guess goes far. A few collinear magnetic orders are tried wherever a moment survives, and the relaxation keeps the starting symmetry unless such an order lowers it. All this is at 0 K, for perfectly ordered crystals, without zero-point energy, spin–orbit coupling, a Hubbard U or long-range dispersion forces."}, "structure": {"cell": {"a": 24.981, "b": 5.573, "c": 5.591}, "sites": [["Sr", "4a", 0, 0.25, 0], ["Bi", "8b", 0.1998, 0.2188, 0.078], ["Nb", "8b", 0.0835, 0.2504, 0.4966], ["O", "4a", 0, 0.297, 0.4636], ["O", "8b", 0.0675, 0.0188, 0.7378], ["O", "8b", 0.0847, 0.4754, 0.1987], ["O", "8b", 0.1567, 0.1833, 0.4613], ["O", "8b", 0.2501, 0.479, 0.2829]], "relaxed_in": "r²SCAN", "starting_structure": "a calculated one from the Materials Project", "before_relaxation": {"space_group": "Cmc2_1", "cell": {"a": 25.405, "b": 5.648, "c": 5.688}, "sites": [["Sr", "4a", 0, 0.2484, 0], ["Bi", "8b", 0.2003, 0.2138, 0.0822], ["Nb", "8b", 0.0827, 0.2513, 0.4919], ["O", "4a", 0, 0.3065, 0.4506], ["O", "8b", 0.0653, 0.0242, 0.7326], ["O", "8b", 0.0863, 0.471, 0.1856], ["O", "8b", 0.1551, 0.1689, 0.4544], ["O", "8b", 0.2493, 0.4784, 0.291]]}}, "values": {"volume_Å3_per_atom": 13.9, "density_g_per_cm3": 7.13, "formation_energy_eV_per_atom": -2.496, "cohesive_energy_eV_per_atom": 5.69, "band_gap_eV": 2.82, "least_direct_gap_eV": 2.82, "formation_energy_with_spin_orbit_eV_per_atom": -2.429, "band_gap_with_spin_orbit_eV": 2.84, "magnetic_order": "none"}, "notes_on_the_results": {"notes": ["Relaxed SrBi₂Nb₂O₉: space group Cmc2_1, 28 atoms in the primitive cell, 13.90 Å³ per atom, 7.13 g/cm³", "Neighbours: Sr has 12 O at 2.53 to 3.11 Å [SrO₁₂ cuboctahedron]. Bi has 6 O at 2.16 to 2.67 Å. Nb has 6 O at 1.88 to 2.12 Å [NbO₆ octahedron, uneven bonds, angles 81 to 102°]. O1 has 2 Nb at 2.11 Å (163° apart) and 4 Sr (2 at 2.53 to 2.60 and 2 at 3.01 to 3.05 Å). O2 has 2 Nb at 1.91 and 2.12 Å (157° apart) and 2 Sr at 2.58 and 2.62 Å. O3 has 2 Nb at 1.90 and 2.08 Å (163° apart) and 2 Sr at 2.70 and 3.11 Å. O4 has 1 Nb at 1.88 Å and 2 Bi at 2.41 and 2.57 Å. O5 has 4 Bi (3 at 2.16 to 2.35 and 1 at 2.67 Å). The shortest Sr–Nb distance is 3.47 Å, Bi–Bi 3.71 Å, Bi–Nb 3.73 Å, Nb–Nb 3.94 Å and Sr–Sr 3.95 Å.", "Formation energy: −2.496 eV per atom, from fcc Sr (space group Fm-3m, ferromagnetic in r²SCAN, unlike the real metal; the moments lower it by about 8 meV per atom), rhombohedral Bi (space group R-3m), bcc Nb (space group Im-3m) and O₂ molecules.", "Magnetism: no moments survive from a start with parallel spins.", "Band gap (r²SCAN): 2.82 eV, direct, at the zone-boundary point k = (1, 0, 0). The conduction bands are as low at Γ, to within 0.01 eV. Here k is in the reciprocal axes of the conventional cell.", "Band gap in r²SCAN, with spin–orbit coupling: 2.84 eV, against 2.82 eV without it. With it the gap is direct, or nearly so.", "In r²SCAN the coupling raises the formation energy by 0.067 eV per atom, to −2.429."]}, "run_times": {"this_calculation": ["The learned potential PET-MAD, first guess at the structure, which DFT may not use (28 atoms): 14 s on 4 vCPUs (AMD EPYC).", "r²SCAN single point, 2 runs (28 atoms): 13 s (20 k-points) and 30 s (36 k-points, spin-polarised) on 4 vCPUs (AMD EPYC).", "r²SCAN single point (28 atoms, 100 k-points): 50 s on 16 vCPUs (Intel Xeon).", "r²SCAN relaxation (28 atoms, 36 k-points, 8 steps): 29 s on 16 vCPUs (AMD EPYC).", "r²SCAN single point with band energies (28 atoms, 36 k-points, bands at 43 k-points): 20 s on 16 vCPUs (Intel Xeon).", "r²SCAN single point with band energies (28 atoms, 36 k-points, bands at 10 k-points): 17 s on 4 vCPUs (AMD EPYC).", "r²SCAN+SOC single point with band energies (28 atoms, 20 k-points, bands at 9 k-points): 24 s on 16 vCPUs (AMD EPYC).", "Together these used 38 vCPU-minutes."]}}